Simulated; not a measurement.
{"series": "On LaF₃(0001), one La atom takes one C₂H₅ after another", "what_changes": "their number", "about": "These values are gathered from the members' own records, and the series may have further members that aren't given here. A pair of members is compared in the methods that have both. The methods disagree on it if two put it in opposite orders, each by more than any stated margin, and it's otherwise too close to tell if one is within that margin. Signs are counted likewise. A percentage is null where the mean size is within the margin. Agreement between methods doesn't show that they're right.", "quantities": [{"quantity": "the energy to take up the last ligand from its acid, in eV", "methods_and_checks": ["A model of a step in thermal atomic layer etching. Materials and reagents are varied systematically, so this pair needn't be a known or workable etch. Each value is the energy of its equation's right side less the left, so a large positive one is a very unfavourable step. What isn't in square brackets is a gas. Each gas is the one written molecule, though some would condense or form dimers, as those of Al and Ga do strongly. Plane-wave PAW DFT, with no zero-point terms. Learned potentials proposed the structures, r²SCAN+rVV10 converged them, and any other method is a single point on those. RPBE has no dispersion term, so can put a state that dispersion binds, as it does a large adsorbed molecule, far too high. This sort missed our check against the temperatures at which chlorosilanes and TiCl₄ begin to etch fluoride powders, which tests only an order. Over 17 cases, the energy of an atom's whole removal from one flat face in r²SCAN+rVV10 put 28 of 38 like pairs (74%) in the measured order, where the mark was 75% and chance gives 50%. Those cases rest on seven slabs, and no other ligand or sort of surface was tested. With two or more ligands on the atom, one search alone can miss a far lower form. "], "members": [{"member": "1", "note": "[surface] + C₂H₆ → [La with 1 C₂H₅] + HF.", "r²SCAN+rVV10": 3.0, "HSE06-D3(BJ)": 2.85, "rev-vdW-DF2": 2.94, "RPBE": 3.29, "ωB97M-V": 2.97}, {"member": "2", "note": "[La with 1 C₂H₅] + C₂H₆ → [La with 2 C₂H₅] + HF.", "r²SCAN+rVV10": 3.1, "HSE06-D3(BJ)": 2.95, "rev-vdW-DF2": 3.03, "RPBE": 3.41, "ωB97M-V": 3.04}, {"member": "3", "note": "[La with 2 C₂H₅] + C₂H₆ → [La with 3 C₂H₅] + HF. With 3 C₂H₅, a ligand is mainly bonded to a neighbouring La atom. By a learned potential, the surface with 3 C₂H₅ on its La atom and 3 F fewer is metastable by about 0.4 eV.", "r²SCAN+rVV10": 3.65, "HSE06-D3(BJ)": 3.44, "rev-vdW-DF2": 3.55, "RPBE": 3.94, "ωB97M-V": 3.62}], "agreement": {"margin": 0.03, "all methods but RPBE": {"on_each_member's_sign": {"agree": 3, "disagree": 0}, "on_each_pair's_order": {"agree": 3, "disagree": 0}}, "all methods": {"on_each_member's_sign": {"agree": 3, "disagree": 0}, "on_each_pair's_order": {"agree": 3, "disagree": 0}}, "HSE06-D3(BJ) against r²SCAN+rVV10": {"on_each_member's_sign": {"agree": 3, "disagree": 0}, "on_each_pair's_order": {"agree": 3, "disagree": 0}, "mean_difference": -0.17, "mean_absolute_difference_as_percent_of_the_mean_size": 5.2, "mean_absolute_difference_in_changes_between_members_as_percent_of_their_mean_size": 9.2}, "rev-vdW-DF2 against r²SCAN+rVV10": {"on_each_member's_sign": {"agree": 3, "disagree": 0}, "on_each_pair's_order": {"agree": 3, "disagree": 0}, "mean_difference": -0.0767, "mean_absolute_difference_as_percent_of_the_mean_size": 2.4, "mean_absolute_difference_in_changes_between_members_as_percent_of_their_mean_size": 6.2}, "ωB97M-V against r²SCAN+rVV10": {"on_each_member's_sign": {"agree": 3, "disagree": 0}, "on_each_pair's_order": {"agree": 3, "disagree": 0}, "mean_difference": -0.04, "mean_absolute_difference_as_percent_of_the_mean_size": 1.2, "mean_absolute_difference_in_changes_between_members_as_percent_of_their_mean_size": 4.6}, "RPBE against r²SCAN+rVV10": {"on_each_member's_sign": {"agree": 3, "disagree": 0}, "on_each_pair's_order": {"agree": 3, "disagree": 0}, "mean_difference": 0.297, "mean_absolute_difference_as_percent_of_the_mean_size": 9.1, "mean_absolute_difference_in_changes_between_members_as_percent_of_their_mean_size": 3.1}}}, {"quantity": "the energy for the atom to leave with its ligands, in eV", "methods_and_checks": ["A model of a step in thermal atomic layer etching. Materials and reagents are varied systematically, so this pair needn't be a known or workable etch. Each value is the energy of its equation's right side less the left, so a large positive one is a very unfavourable step. What isn't in square brackets is a gas. Each gas is the one written molecule, though some would condense or form dimers, as those of Al and Ga do strongly. Plane-wave PAW DFT, with no zero-point terms. Learned potentials proposed the structures, r²SCAN+rVV10 converged them, and any other method is a single point on those. RPBE has no dispersion term, so can put a state that dispersion binds, as it does a large adsorbed molecule, far too high. This sort missed our check against the temperatures at which chlorosilanes and TiCl₄ begin to etch fluoride powders, which tests only an order. Over 17 cases, the energy of an atom's whole removal from one flat face in r²SCAN+rVV10 put 28 of 38 like pairs (74%) in the measured order, where the mark was 75% and chance gives 50%. Those cases rest on seven slabs, and no other ligand or sort of surface was tested. With two or more ligands on the atom, one search alone can miss a far lower form. "], "members": [{"member": "1", "note": "[La with 1 C₂H₅] → [vacancy] + LaF₂(C₂H₅).", "r²SCAN+rVV10": 6.08, "HSE06-D3(BJ)": 5.71, "rev-vdW-DF2": 5.12, "RPBE": 2.54, "ωB97M-V": 6.32}, {"member": "2", "note": "[La with 2 C₂H₅] → [vacancy] + LaF(C₂H₅)₂.", "r²SCAN+rVV10": 5.77, "HSE06-D3(BJ)": 5.44, "rev-vdW-DF2": 4.86, "RPBE": 1.96, "ωB97M-V": 6.06}, {"member": "3", "note": "[La with 3 C₂H₅] → [vacancy] + La(C₂H₅)₃. With 3 C₂H₅, a ligand is mainly bonded to a neighbouring La atom. By a learned potential, the surface with 3 C₂H₅ on its La atom and 3 F fewer is metastable by about 0.4 eV.", "r²SCAN+rVV10": 4.89, "HSE06-D3(BJ)": 4.68, "rev-vdW-DF2": 4.07, "RPBE": 0.86, "ωB97M-V": 5.23}], "agreement": {"margin": 0.03, "all methods but RPBE": {"on_each_member's_sign": {"agree": 3, "disagree": 0}, "on_each_pair's_order": {"agree": 3, "disagree": 0}}, "all methods": {"on_each_member's_sign": {"agree": 3, "disagree": 0}, "on_each_pair's_order": {"agree": 3, "disagree": 0}}, "HSE06-D3(BJ) against r²SCAN+rVV10": {"on_each_member's_sign": {"agree": 3, "disagree": 0}, "on_each_pair's_order": {"agree": 3, "disagree": 0}, "mean_difference": -0.303, "mean_absolute_difference_as_percent_of_the_mean_size": 5.4, "mean_absolute_difference_in_changes_between_members_as_percent_of_their_mean_size": 13.4}, "rev-vdW-DF2 against r²SCAN+rVV10": {"on_each_member's_sign": {"agree": 3, "disagree": 0}, "on_each_pair's_order": {"agree": 3, "disagree": 0}, "mean_difference": -0.897, "mean_absolute_difference_as_percent_of_the_mean_size": 16.1, "mean_absolute_difference_in_changes_between_members_as_percent_of_their_mean_size": 11.8}, "ωB97M-V against r²SCAN+rVV10": {"on_each_member's_sign": {"agree": 3, "disagree": 0}, "on_each_pair's_order": {"agree": 3, "disagree": 0}, "mean_difference": 0.29, "mean_absolute_difference_as_percent_of_the_mean_size": 5.2, "mean_absolute_difference_in_changes_between_members_as_percent_of_their_mean_size": 8.4}, "RPBE against r²SCAN+rVV10": {"on_each_member's_sign": {"agree": 3, "disagree": 0}, "on_each_pair's_order": {"agree": 3, "disagree": 0}, "mean_difference": -3.79, "mean_absolute_difference_as_percent_of_the_mean_size": 68.0, "mean_absolute_difference_in_changes_between_members_as_percent_of_their_mean_size": 41.2}}}, {"quantity": "the energy of the whole removal from this site, in eV", "methods_and_checks": ["A model of a step in thermal atomic layer etching. Materials and reagents are varied systematically, so this pair needn't be a known or workable etch. Each value is the energy of its equation's right side less the left, so a large positive one is a very unfavourable step. What isn't in square brackets is a gas. Each gas is the one written molecule, though some would condense or form dimers, as those of Al and Ga do strongly. Plane-wave PAW DFT, with no zero-point terms. Learned potentials proposed the structures, r²SCAN+rVV10 converged them, and any other method is a single point on those. RPBE has no dispersion term, so can put a state that dispersion binds, as it does a large adsorbed molecule, far too high. This sort missed our check against the temperatures at which chlorosilanes and TiCl₄ begin to etch fluoride powders, which tests only an order. Over 17 cases, the energy of an atom's whole removal from one flat face in r²SCAN+rVV10 put 28 of 38 like pairs (74%) in the measured order, where the mark was 75% and chance gives 50%. Those cases rest on seven slabs, and no other ligand or sort of surface was tested. With two or more ligands on the atom, one search alone can miss a far lower form. "], "members": [{"member": "1", "note": "[surface] + C₂H₆ → [vacancy] + LaF₂(C₂H₅) + HF.", "r²SCAN+rVV10": 9.09, "HSE06-D3(BJ)": 8.55, "rev-vdW-DF2": 8.07, "RPBE": 5.84, "ωB97M-V": 9.29}, {"member": "2", "note": "[surface] + 2 C₂H₆ → [vacancy] + LaF(C₂H₅)₂ + 2 HF.", "r²SCAN+rVV10": 11.87, "HSE06-D3(BJ)": 11.24, "rev-vdW-DF2": 10.83, "RPBE": 8.67, "ωB97M-V": 12.07}, {"member": "3", "note": "[surface] + 3 C₂H₆ → [vacancy] + La(C₂H₅)₃ + 3 HF.", "r²SCAN+rVV10": 14.64, "HSE06-D3(BJ)": 13.91, "rev-vdW-DF2": 13.58, "RPBE": 11.51, "ωB97M-V": 14.86}], "agreement": {"margin": 0.03, "all methods but RPBE": {"on_each_member's_sign": {"agree": 3, "disagree": 0}, "on_each_pair's_order": {"agree": 3, "disagree": 0}}, "all methods": {"on_each_member's_sign": {"agree": 3, "disagree": 0}, "on_each_pair's_order": {"agree": 3, "disagree": 0}}, "HSE06-D3(BJ) against r²SCAN+rVV10": {"on_each_member's_sign": {"agree": 3, "disagree": 0}, "on_each_pair's_order": {"agree": 3, "disagree": 0}, "mean_difference": -0.633, "mean_absolute_difference_as_percent_of_the_mean_size": 5.3, "mean_absolute_difference_in_changes_between_members_as_percent_of_their_mean_size": 3.4}, "rev-vdW-DF2 against r²SCAN+rVV10": {"on_each_member's_sign": {"agree": 3, "disagree": 0}, "on_each_pair's_order": {"agree": 3, "disagree": 0}, "mean_difference": -1.04, "mean_absolute_difference_as_percent_of_the_mean_size": 8.8, "mean_absolute_difference_in_changes_between_members_as_percent_of_their_mean_size": 0.7}, "ωB97M-V against r²SCAN+rVV10": {"on_each_member's_sign": {"agree": 3, "disagree": 0}, "on_each_pair's_order": {"agree": 3, "disagree": 0}, "mean_difference": 0.207, "mean_absolute_difference_as_percent_of_the_mean_size": 1.7, "mean_absolute_difference_in_changes_between_members_as_percent_of_their_mean_size": 0.4}, "RPBE against r²SCAN+rVV10": {"on_each_member's_sign": {"agree": 3, "disagree": 0}, "on_each_pair's_order": {"agree": 3, "disagree": 0}, "mean_difference": -3.19, "mean_absolute_difference_as_percent_of_the_mean_size": 26.9, "mean_absolute_difference_in_changes_between_members_as_percent_of_their_mean_size": 2.2}}}, {"quantity": "the energy of the whole removal from the bulk crystal, in eV", "methods_and_checks": ["A model of a step in thermal atomic layer etching. Materials and reagents are varied systematically, so this pair needn't be a known or workable etch. Each value is the energy of its equation's right side less the left, so a large positive one is a very unfavourable step. What isn't in square brackets is a gas. Each gas is the one written molecule, though some would condense or form dimers, as those of Al and Ga do strongly. Plane-wave PAW DFT, with no zero-point terms. Learned potentials proposed the structures, r²SCAN+rVV10 converged them, and any other method is a single point on those. RPBE has no dispersion term, so can put a state that dispersion binds, as it does a large adsorbed molecule, far too high. This sort missed our check against the temperatures at which chlorosilanes and TiCl₄ begin to etch fluoride powders, which tests only an order. Over 17 cases, the energy of an atom's whole removal from one flat face in r²SCAN+rVV10 put 28 of 38 like pairs (74%) in the measured order, where the mark was 75% and chance gives 50%. Those cases rest on seven slabs, and no other ligand or sort of surface was tested. With two or more ligands on the atom, one search alone can miss a far lower form. "], "members": [{"member": "1", "note": "[La's share of the crystal] + C₂H₆ → LaF₂(C₂H₅) + HF.", "r²SCAN+rVV10": 7.35, "HSE06-D3(BJ)": 7.09, "rev-vdW-DF2": 6.67, "RPBE": 5.17, "ωB97M-V": 7.52}, {"member": "2", "note": "[La's share of the crystal] + 2 C₂H₆ → LaF(C₂H₅)₂ + 2 HF.", "r²SCAN+rVV10": 10.14, "HSE06-D3(BJ)": 9.77, "rev-vdW-DF2": 9.44, "RPBE": 8.0, "ωB97M-V": 10.31}, {"member": "3", "note": "[La's share of the crystal] + 3 C₂H₆ → La(C₂H₅)₃ + 3 HF.", "r²SCAN+rVV10": 12.91, "HSE06-D3(BJ)": 12.44, "rev-vdW-DF2": 12.19, "RPBE": 10.85, "ωB97M-V": 13.09}], "agreement": {"margin": 0.03, "all methods but RPBE": {"on_each_member's_sign": {"agree": 3, "disagree": 0}, "on_each_pair's_order": {"agree": 3, "disagree": 0}}, "all methods": {"on_each_member's_sign": {"agree": 3, "disagree": 0}, "on_each_pair's_order": {"agree": 3, "disagree": 0}}, "HSE06-D3(BJ) against r²SCAN+rVV10": {"on_each_member's_sign": {"agree": 3, "disagree": 0}, "on_each_pair's_order": {"agree": 3, "disagree": 0}, "mean_difference": -0.367, "mean_absolute_difference_as_percent_of_the_mean_size": 3.6, "mean_absolute_difference_in_changes_between_members_as_percent_of_their_mean_size": 3.8}, "rev-vdW-DF2 against r²SCAN+rVV10": {"on_each_member's_sign": {"agree": 3, "disagree": 0}, "on_each_pair's_order": {"agree": 3, "disagree": 0}, "mean_difference": -0.7, "mean_absolute_difference_as_percent_of_the_mean_size": 6.9, "mean_absolute_difference_in_changes_between_members_as_percent_of_their_mean_size": 0.7}, "ωB97M-V against r²SCAN+rVV10": {"on_each_member's_sign": {"agree": 3, "disagree": 0}, "on_each_pair's_order": {"agree": 3, "disagree": 0}, "mean_difference": 0.173, "mean_absolute_difference_as_percent_of_the_mean_size": 1.7, "mean_absolute_difference_in_changes_between_members_as_percent_of_their_mean_size": 0.2}, "RPBE against r²SCAN+rVV10": {"on_each_member's_sign": {"agree": 3, "disagree": 0}, "on_each_pair's_order": {"agree": 3, "disagree": 0}, "mean_difference": -2.13, "mean_absolute_difference_as_percent_of_the_mean_size": 21.0, "mean_absolute_difference_in_changes_between_members_as_percent_of_their_mean_size": 2.2}}}, {"quantity": "the energy to take up the last ligand from another reagent, in eV", "methods_and_checks": ["A model of a step in thermal atomic layer etching. Materials and reagents are varied systematically, so this pair needn't be a known or workable etch. Each value is the energy of its equation's right side less the left, so a large positive one is a very unfavourable step. What isn't in square brackets is a gas. Each gas is the one written molecule, though some would condense or form dimers, as those of Al and Ga do strongly. Plane-wave PAW DFT, with no zero-point terms. Learned potentials proposed the structures, r²SCAN+rVV10 converged them, and any other method is a single point on those. RPBE has no dispersion term, so can put a state that dispersion binds, as it does a large adsorbed molecule, far too high. This sort missed our check against the temperatures at which chlorosilanes and TiCl₄ begin to etch fluoride powders, which tests only an order. Over 17 cases, the energy of an atom's whole removal from one flat face in r²SCAN+rVV10 put 28 of 38 like pairs (74%) in the measured order, where the mark was 75% and chance gives 50%. Those cases rest on seven slabs, and no other ligand or sort of surface was tested. With two or more ligands on the atom, one search alone can miss a far lower form. "], "members": [{"member": "1", "note": "[surface] + Zn(C₂H₅)₂ → [La with 1 C₂H₅] + ZnF(C₂H₅).", "r²SCAN+rVV10": 1.68, "HSE06-D3(BJ)": 1.63, "rev-vdW-DF2": 1.68, "RPBE": 2.01, "ωB97M-V": 1.7}, {"member": "2", "note": "[La with 1 C₂H₅] + Zn(C₂H₅)₂ → [La with 2 C₂H₅] + ZnF(C₂H₅).", "r²SCAN+rVV10": 1.78, "HSE06-D3(BJ)": 1.73, "rev-vdW-DF2": 1.76, "RPBE": 2.13, "ωB97M-V": 1.78}, {"member": "3", "note": "[La with 2 C₂H₅] + Zn(C₂H₅)₂ → [La with 3 C₂H₅] + ZnF(C₂H₅). With 3 C₂H₅, a ligand is mainly bonded to a neighbouring La atom. By a learned potential, the surface with 3 C₂H₅ on its La atom and 3 F fewer is metastable by about 0.4 eV.", "r²SCAN+rVV10": 2.33, "HSE06-D3(BJ)": 2.22, "rev-vdW-DF2": 2.28, "RPBE": 2.66, "ωB97M-V": 2.36}], "agreement": {"margin": 0.03, "all methods but RPBE": {"on_each_member's_sign": {"agree": 3, "disagree": 0}, "on_each_pair's_order": {"agree": 3, "disagree": 0}}, "all methods": {"on_each_member's_sign": {"agree": 3, "disagree": 0}, "on_each_pair's_order": {"agree": 3, "disagree": 0}}, "HSE06-D3(BJ) against r²SCAN+rVV10": {"on_each_member's_sign": {"agree": 3, "disagree": 0}, "on_each_pair's_order": {"agree": 3, "disagree": 0}, "mean_difference": -0.07, "mean_absolute_difference_as_percent_of_the_mean_size": 3.6, "mean_absolute_difference_in_changes_between_members_as_percent_of_their_mean_size": 9.2}, "rev-vdW-DF2 against r²SCAN+rVV10": {"on_each_member's_sign": {"agree": 3, "disagree": 0}, "on_each_pair's_order": {"agree": 3, "disagree": 0}, "mean_difference": -0.0233, "mean_absolute_difference_as_percent_of_the_mean_size": 1.2, "mean_absolute_difference_in_changes_between_members_as_percent_of_their_mean_size": 7.7}, "ωB97M-V against r²SCAN+rVV10": {"on_each_member's_sign": {"agree": 3, "disagree": 0}, "on_each_pair's_order": {"agree": 3, "disagree": 0}, "mean_difference": 0.0167, "mean_absolute_difference_as_percent_of_the_mean_size": 0.9, "mean_absolute_difference_in_changes_between_members_as_percent_of_their_mean_size": 4.6}, "RPBE against r²SCAN+rVV10": {"on_each_member's_sign": {"agree": 3, "disagree": 0}, "on_each_pair's_order": {"agree": 3, "disagree": 0}, "mean_difference": 0.337, "mean_absolute_difference_as_percent_of_the_mean_size": 17.4, "mean_absolute_difference_in_changes_between_members_as_percent_of_their_mean_size": 3.1}}}, {"quantity": "the energy of the whole removal from this site by that reagent, in eV", "methods_and_checks": ["A model of a step in thermal atomic layer etching. Materials and reagents are varied systematically, so this pair needn't be a known or workable etch. Each value is the energy of its equation's right side less the left, so a large positive one is a very unfavourable step. What isn't in square brackets is a gas. Each gas is the one written molecule, though some would condense or form dimers, as those of Al and Ga do strongly. Plane-wave PAW DFT, with no zero-point terms. Learned potentials proposed the structures, r²SCAN+rVV10 converged them, and any other method is a single point on those. RPBE has no dispersion term, so can put a state that dispersion binds, as it does a large adsorbed molecule, far too high. This sort missed our check against the temperatures at which chlorosilanes and TiCl₄ begin to etch fluoride powders, which tests only an order. Over 17 cases, the energy of an atom's whole removal from one flat face in r²SCAN+rVV10 put 28 of 38 like pairs (74%) in the measured order, where the mark was 75% and chance gives 50%. Those cases rest on seven slabs, and no other ligand or sort of surface was tested. With two or more ligands on the atom, one search alone can miss a far lower form. "], "members": [{"member": "1", "note": "[surface] + Zn(C₂H₅)₂ → [vacancy] + LaF₂(C₂H₅) + ZnF(C₂H₅).", "r²SCAN+rVV10": 7.77, "HSE06-D3(BJ)": 7.34, "rev-vdW-DF2": 6.8, "RPBE": 4.55, "ωB97M-V": 8.02}, {"member": "2", "note": "[surface] + 2 Zn(C₂H₅)₂ → [vacancy] + LaF(C₂H₅)₂ + 2 ZnF(C₂H₅).", "r²SCAN+rVV10": 9.24, "HSE06-D3(BJ)": 8.8, "rev-vdW-DF2": 8.3, "RPBE": 6.1, "ωB97M-V": 9.55}, {"member": "3", "note": "[surface] + 3 Zn(C₂H₅)₂ → [vacancy] + La(C₂H₅)₃ + 3 ZnF(C₂H₅).", "r²SCAN+rVV10": 10.69, "HSE06-D3(BJ)": 10.26, "rev-vdW-DF2": 9.78, "RPBE": 7.67, "ωB97M-V": 11.08}], "agreement": {"margin": 0.03, "all methods but RPBE": {"on_each_member's_sign": {"agree": 3, "disagree": 0}, "on_each_pair's_order": {"agree": 3, "disagree": 0}}, "all methods": {"on_each_member's_sign": {"agree": 3, "disagree": 0}, "on_each_pair's_order": {"agree": 3, "disagree": 0}}, "HSE06-D3(BJ) against r²SCAN+rVV10": {"on_each_member's_sign": {"agree": 3, "disagree": 0}, "on_each_pair's_order": {"agree": 3, "disagree": 0}, "mean_difference": -0.433, "mean_absolute_difference_as_percent_of_the_mean_size": 4.7, "mean_absolute_difference_in_changes_between_members_as_percent_of_their_mean_size": 0.3}, "rev-vdW-DF2 against r²SCAN+rVV10": {"on_each_member's_sign": {"agree": 3, "disagree": 0}, "on_each_pair's_order": {"agree": 3, "disagree": 0}, "mean_difference": -0.94, "mean_absolute_difference_as_percent_of_the_mean_size": 10.2, "mean_absolute_difference_in_changes_between_members_as_percent_of_their_mean_size": 2.1}, "ωB97M-V against r²SCAN+rVV10": {"on_each_member's_sign": {"agree": 3, "disagree": 0}, "on_each_pair's_order": {"agree": 3, "disagree": 0}, "mean_difference": 0.317, "mean_absolute_difference_as_percent_of_the_mean_size": 3.4, "mean_absolute_difference_in_changes_between_members_as_percent_of_their_mean_size": 4.8}, "RPBE against r²SCAN+rVV10": {"on_each_member's_sign": {"agree": 3, "disagree": 0}, "on_each_pair's_order": {"agree": 3, "disagree": 0}, "mean_difference": -3.13, "mean_absolute_difference_as_percent_of_the_mean_size": 33.9, "mean_absolute_difference_in_changes_between_members_as_percent_of_their_mean_size": 6.8}}}]}